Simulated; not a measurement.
{"formula": "TbErAg2Se4", "space_group": "Cmm2", "property": "point defect", "of": {"defect": "Mn on Er's site"}, "method": {"name": "DD-RSH-CAM supercell at one k-point, with the atoms held where r²SCAN left them after a search in PBEsol, and corrected for its size", "program": "VASP 6.6.1, with our DFT code for the band gap and the permittivities, and pydefect 0.10.1 for the correction", "known_error": "Only four levels of V to Ni in semiconductors were checked, which were 0.5 eV from measured ones on average and up to 1.2."}, "notes": ["Charges from +4 to −2 were calculated, in a supercell of 48 atoms whose images lie 9.6 Å apart. There, at one mean-value k-point, away from Γ, VASP relaxed 41 defect structures with PBEsol, and then, with r²SCAN, the best at each charge that the defect held. A relaxation stops, often at its first step in the second functional, once it is predicted to gain under 4 meV more in the first or 8 meV in the second, and that gain is counted. One that runs out of steps may have up to 50 meV left. The size correction (after Kumagai and Oba) uses a static permittivity of 17.3 to 17.9 by axis.", "The remaining notes are on the crystal's structure and ground state.", "Tb and Er are calculated as trivalent, with their 4f electrons held in the core, so those moments and levels are left out. Their PAW files are pslibrary's, regenerated with an added f projector that was set by agreement with VASP.", "r²SCAN puts Cu's and Ag's filled d levels too high, so such a compound's gap is typically 0.6 to 1.1 eV too narrow, and can close."], "caution": "Some of these results are doubtful; see the notes after them.", "structure": {"cell": {"a": 9.553, "b": 9.552, "c": 4.262}, "sites": [["Ag", "4c", 0.25, 0.25, 0], ["Tb", "2a", 0, 0, 0.2108], ["Er", "2b", 0, 0.5, 0.7845], ["Se", "4d", 0.204, 0, 0.7191], ["Se", "4e", 0, 0.3005, 0.2757]], "relaxed_in": "r²SCAN", "starting_structure": "a calculated one from the Open Quantum Materials Database"}, "values": {"stable_charges": null, "transition_levels": null}, "ground_state": {"method": "r²SCAN", "program": "our DFT code", "energy_above_hull_meV_per_atom": 0, "magnetic_order_without_4f_moments": "none"}, "notes_on_the_results": {"notes": ["VASP then ran DD-RSH-CAM on five of the defect's structures and on the perfect cell, with the atoms held. Those are the states that were stable in r²SCAN or might become so, with any other spin that lay lowest in PBEsol but that neither of the two could hold, and the hybrid hasn't tested any other charge. The valence-band top is the perfect cell's highest level, moved by r²SCAN's step from its k-point to the true top, and the gap of 2.1 eV is DD-RSH-CAM's by our DFT code. The 4f electrons of Tb and Er are held in the core, so any band edge, level or trapping that they would bring is left out. DD-RSH-CAM's share of exact exchange falls from 100% at short range to 13% at long range, which is the inverse of the crystal's electronic permittivity, and is half way between at 0.4 Å.", "Its levels in DD-RSH-CAM aren't settled, since at a charge of 0 a carrier has a wide orbital, which in so small a cell gains up to 0.2 eV too much by exchange with itself.", "Counting from the valence-band top, the study from r²SCAN's energies, in HSE06's gap of 1.8 eV, has (0/−1) not settled.", "These further numbers aren't settled. A state at a charge of +2 isn't counted, since a carrier is held only weakly or loosely, and a distortion that wasn't calculated might trap it. If it is counted, then by DD-RSH-CAM's own states, at +2, +1, 0, −1 and −2, (0/−1) lies 0.02 eV above the valence-band top, and the uncounted state at a charge of +2 misses being stable by 0.70 eV. The energy of so spread a hole depends on the cell. At its one k-point, the perfect crystal's highest filled level lies 0.31 eV below the valence-band top, and the hole gains up to 0.22 eV by exchange with itself."]}, "run_times": {"this_property": ["Our DFT code, r²SCAN DFPT permittivity and Born charges with their ground state (8 atoms, 128 k-points, 1,024-point k-mesh for the field's response in a reduced basis): 2.5 min on 16 vCPUs (AMD EPYC).", "Our DFT code, RPA@r²SCAN dielectric matrix at one q-point with its ground state (8 atoms, 2 k-points, 811 empty bands, 150 eV screening cutoff): 8 s on 16 vCPUs (AMD EPYC).", "Our DFT code, DD-RSH-CAM single point (8 atoms, 105 k-points): 2.8 min on 16 vCPUs (Intel Xeon).", "Our DFT code, DD-RSH-CAM's screened stand-in single point with band energies (8 atoms, 105 k-points, bands at 3 k-points): 98 s on 16 vCPUs (AMD EPYC).", "Our DFT code, r²SCAN single point (8 atoms, 48 k-points): 22 s on 4 vCPUs (Intel Xeon).", "Our DFT code, HSE06 single point with band energies (8 atoms, 105 k-points, bands at 3 k-points): 94 s on 16 vCPUs (AMD EPYC).", "Our DFT code, r²SCAN single point with band energies (8 atoms, 108 k-points, bands at 4 k-points): 29 s on 4 vCPUs (Intel Xeon).", "Our DFT code, r²SCAN DFPT Γ-point phonons, permittivity and Born charges with their ground state (8 atoms, 128 k-points, 1,024-point k-mesh for the field's response in a reduced basis): 8.3 min on 16 vCPUs (Intel Xeon).", "pydefect, finite-size charge corrections, 47 runs: 2 to 4 s each on 4 vCPUs, summing to 1.9 min.", "Its runs, timed or not, include those on the perfect crystal, and the semilocal search for the defect's structures."]}}